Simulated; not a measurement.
{"formula": "Sc2Mg2Ru", "space_group": "I4/mmm", "property": "optical response and colour of a metal", "method": {"name": "r²SCAN", "program": "dft", "known_error": "In our tests on 21 metals, its reflectance near 633 nm missed the measured one by 4 percentage points in the median, but by 19 to 28 in copper, TiN and AuAl₂, and in an earlier test by 38 in VN."}, "notes": ["The spectrum is that of independent particles, without local fields or spin–orbit coupling. The free electrons' damping isn't calculated, but taken as 0.1 eV. The transitions between bands are smeared by 0.1 eV, and their lifetimes, which would smooth peaks and dips, are left out.", "A reflectance is a flat surface's at normal incidence, and the colour is that of its mirror reflection in daylight. They and ε are means over polarisations. The film is free-standing and has that mean ε, and the sunlight is AM1.5G. The sphere is far smaller than the wavelength, and a value for a range is a mean over photon energy.", "The lowest plasmon is taken as the first energy at which ε₁ rises through zero with an ε₂ under 2, or under 5 if that zero is sharp. The strongest peak of energy loss can lie far higher. Over 8 eV ε₁ often grazes zero, so the plasmon can be many eV wide, and another zero could have counted. Its energy hasn't been tested against measurement."], "structure": {"cell": {"a": 3.245, "c": 19.581}, "sites": [["Sc", "4e", 0, 0, 0.4225], ["Mg", "4e", 0, 0, 0.1973], ["Ru", "2a", 0, 0, 0]], "relaxed_in": "r²SCAN", "starting_structure": "a calculated one, made by putting other elements into a structure from the Materials Project or the Crystallography Open Database and relaxing it with the learned potential PET-OMat"}, "values": {"unscreened_plasma_energy_of_free_electrons_eV": 4.44, "least_unscreened_plasma_energy_over_polarisations_eV": 4.02, "polarisation_of_plasmon_and_onset": "along c", "lowest_plasmon_eV": 11.93, "interband_onset_eV": null, "reflectance_percent": {"450 nm": 51, "550 nm": 57, "633 nm": 59, "650 nm": 60}, "permittivity_at_633_nm": {"ε1": -5.3, "ε2": 20}, "interband_ε2": {"0.5 eV": 78, "0.75 eV": 31, "1 eV": 27, "1.25 eV": 32, "1.5 eV": 28, "2 eV": 19, "3 eV": 13, "5 eV": 5.5}, "plasmonic_quality_−ε1/ε2_at_633_nm": 0.27, "colour_CIELAB": {"L*": 80, "a*": 0, "b*": 6, "C*": 6}, "sunlight_absorbed_by_an_opaque_piece_percent": 39, "daylight_through_a_10_nm_film_percent": 26, "width_of_hyperbolic_range_eV": 0.0, "absorption_of_a_small_sphere_in_water_um2_per_um3": {"400 to 700 nm": 17, "700 to 1350 nm": 4.8}, "mean_interband_ε2_from_800_to_2500_nm": 34}, "ground_state": {"method": "r²SCAN", "program": "dft", "energy_above_hull_meV_per_atom": 0, "magnetic_order": "none"}, "notes_on_the_results": {"notes": ["The free electrons' plasma energy is 4.44 eV (4.0 across c and 5.2 along c). The plasmon is given for light polarised along c, where the crystal conducts best. That polarisation's ε₁ first rises through zero at 3.87 eV, but with an ε₂ of 8.4 that is too damped to count as a plasmon. The lowest zero that is sharp, or has little loss, is the plasmon at 11.93 eV.", "Up to 8 eV, the mean ε₂ of the transitions between bands has a local peak of 81 at 0.5 eV. For light polarised along c, the ε₂ of the transitions between bands is already over 1 at 0.3 eV, the lowest energy that is looked at, so no onset is given. A clear window, in which it stays under 1 just above the plasmon, is looked for only where the plasmon lies under 5 eV.", "The absorption of a small sphere of it in water has no strong, clear peak between 0.5 and 5 eV, but rises to 81 μm² per μm³ by 5 eV. The sphere's plasmon needs ε₁ near −3.5 and a small ε₂.", "From 0.93 eV to 1.39 eV, ε₁ is negative for one polarisation and positive for another, and that is the widest of several such stretches. But to count as hyperbolic it has to be larger in size than ε₂ in both, and no such range is 0.05 eV wide. Within that stretch it comes nearest at 1.16 eV, where ε is 13 + 29i across c and −19 + 29i along c."]}, "run_times": {"this_property": ["r²SCAN single point with independent-particle optics (5 atoms, 675 k-points, 46 empty bands): 3.3 min on 4 vCPUs (AMD EPYC)."]}}